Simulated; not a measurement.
{"kind": "the pinning of a ferroelectric domain wall by a point defect", "material": "Hf₀.₅Zr₀.₅O₂ (ordered, in planes that alternate along c)", "phase": "the polar orthorhombic phase (Pca2₁), with its long axis a, its polar and spacer layers of oxygen stacked along b, and its polar axis c. Its non-polar parent is taken as the cubic fluorite", "condition": "on its own relaxed lattice", "wall": "180° wall on (010), with the tetragonal pattern reversed and the polar layers in register, which is locally Pbca", "domains": "B is A under the operation (a,b,−c) about a cation's site of the cubic fluorite. The tetragonal pattern is the oxygen columns' alternating shift along a.", "route": "As the wall moves, the threefold oxygens pass through the cations' plane, into the next tetrahedron along c. A layer that is half switched shears towards the monoclinic phase, and isn't counted as a form of this wall.", "defect": "Sc in place of Hf paired with a vacancy of O, with a charge of +1", "site": "at (0, 0, 0) and (0.25, −0.25, 0.25) of the non-polar parent's cell. The oxygen's site has 3 cation neighbours in A and 3 in B", "method": "Plane-wave PAW DFT at 0 K, with no applied field and no zero-point energy, in our DFT code, whose builds are named with the runs below. The main method is r²SCAN+rVV10, on whose forces the structures were relaxed. The periodic cell has 168 sites and two walls, and is 35 Å long. Its vectors are held at the clean cell's, midway through a step. The defect repeats every 7.3 Å along the wall, one to 53 Å², and every energy is for that area. A uniform background balances its charge, with no correction. Its images make a charged sheet, whose field can attract a wall that is more polarisable than a domain. One wall was put at 4 places, 5.0 Å apart. At each, the defect began on its own site, wherever the switching had carried that, and its diffusion wasn't searched. Deep in a domain the defect lies 12.0 Å or more from either wall. Each time DFT relaxed it, the learned potential PET-MAD then relaxed 11 shaken copies, and DFT tried the lowest other forms that it found, and those from the wall's other places, if any. PET-MAD also relaxed up to 24 starts each time with one nearby oxygen moved by about 1 Å. DFT tried up to three low forms from those, and any like forms from the other places, short of a hop, which lowered none of the structures. Switching carries one part of the defect along, and a wall that leaves it behind wasn't calculated. A wall's stated distance leaves out any slide or lean of under a fifth of a step. At its lowest place, the host's moves and any empty site count from a clean cell whose wall lies only about there, which can shift them by 0.1 Å or more. A climbing elastic band joins each place to the next. It began on the clean wall's path, and on another too where PET-MAD found a lower one from other orders of the moving rows. The values in r²SCAN, PBEsol, LDA and HSE06 are single points on the main method's structures, stretched to each one's own lattice, which tend to agree better than separate relaxations would. Our DFT code's energies are on a shifted 2×2×1 k-mesh, at a cutoff of 540 eV (510 in HSE06). Its search for lower electronic states was on for each of those points, which were closed shells, without spin.", "numerical_checks": "For 55 cases in AlN, GaN and ZnO, a cell of 1.5 or 2 times the area, with longer columns, changed 54 bindings by 0.012 eV on average (7% of their mean size, and 0.15 eV at most, though some under 0.04 eV rose by half or more), and one by 0.22 eV, or 46% (GaN's N vacancy with a charge of +3, which took another form in the wider cell). But the barrier through the defect, less the clean wall's, fell in 46 of the 47 that have one, on average by about 100% of its mean size, and in nine enough to change its sign. For three defects in PbTiO₃, at 2.25 times the area, those two changes were 27% and 87%. For six at HfO₂'s Pbca wall, at twice the area, they were 7% and 104%, and for a charged vacancy the second changed sign. At another of HfO₂'s (010) walls three bindings fell by 8 to 38%, most for a charged vacancy that had held the wall partway through a step. So barriers, and such bindings, hold only for the cell that is named. Other walls of fluorites, and the niobates, hadn't been compared so. In 16 cases VASP's bindings on the same structures differed by 4% on average. Three times as many shaken copies changed none of 15 defects in AlN, HfO₂ and PbTiO₃ by over 1 meV, but shakes can miss a lower form altogether. Only fluorites can have had such starts, and the method says if they did. ", "series": ["The 180° wall on (010), with the tetragonal pattern reversed and the polar layers in register, which is locally Pbca, moving so that the threefold oxygens pass through the cations' plane, into the next tetrahedron along c, in Hf₀.₅Zr₀.₅O₂ (ordered, in planes that alternate along c), on its own relaxed lattice, with a defect at (0, 0, 0) and (0.25, −0.25, 0.25) of the non-polar parent's cell, in a supercell of 168 sites, changing the defect", "The 180° wall on (010), with the tetragonal pattern reversed and the polar layers in register, which is locally Pbca, moving so that the threefold oxygens pass through the cations' plane, into the next tetrahedron along c, with Sc in place of a cation paired with a vacancy of O, with a charge of +1, at (0, 0, 0) and (0.25, −0.25, 0.25) of the non-polar parent's cell, in a supercell of 168 sites, changing the crystal"], "lab_check": "No measured wall energy, barrier or binding energy was found for HfO₂ or ZrO₂, so these values are unchecked. Of the first twelve 180° walls calculated in Hf₀.₅Zr₀.₅O₂, the main method's lowest is the one that is locally Pbca, which is the one that has been imaged (PMC8814215). That is a weak test, since earlier calculations agree. A preprint's line scans find more La at two of HfO₂'s walls than in the domains (arXiv:2603.15041), and our mark, set beforehand, was that La paired with a vacancy binds by over 0.05 eV at more than half of the walls. It does so at four of the six that were calculated, one of them by only 0.07 eV, and the other two give no binding, since the vacancy hops. That too is weak, as it tests only a sign, and our rule for telling a hop was settled after those runs.", "frame": "The wall lies in the xy plane, with the domain A above it and B below, and a step moves it upwards, so that B grows. From the non-polar parent, A's cations are shifted against its anions towards +x, and B's towards −x, and at a 90° wall both towards +z as well. A row is a line of atoms along x.", "meanings": "The binding energy is how far the lowest of the wall's places lies below the defect deep in the domain that it prefers. It's about zero or negative for a defect that repels the wall. It's counted from the named site, and another may be far lower even in a domain. The highest climb is the largest rise from any place to a later one as the wall passes, where steps beyond those calculated are taken to have the clean barrier.", "binding_energy_eV": {"r²SCAN+rVV10": 0.003, "r²SCAN": 0.006, "PBEsol": 0.007, "LDA": 0.003, "HSE06": 0.003}, "energy_deep_in_B_less_that_deep_in_A_eV": {"r²SCAN+rVV10": 0.0, "r²SCAN": 0.0, "PBEsol": 0.0, "LDA": 0.001, "HSE06": -0.001}, "clean_wall's_barrier_eV": {"r²SCAN+rVV10": 0.743, "r²SCAN": 0.774, "PBEsol": 0.729, "LDA": 0.766, "HSE06": 0.849}, "barrier_of_the_step_through_the_defect_upwards_and_downwards_eV": {"r²SCAN+rVV10": [0.985, 0.906], "r²SCAN": [1.024, 0.947], "PBEsol": [0.947, 0.871], "LDA": [0.97, 0.885], "HSE06": [1.091, 1.03]}, "highest_climb_to_pass_the_defect_upwards_and_downwards_eV": {"r²SCAN+rVV10": [0.988, 0.985], "r²SCAN": [1.024, 1.018], "PBEsol": [0.947, 0.941], "LDA": [0.97, 0.966], "HSE06": [1.095, 1.092]}, "agreement": "Every method puts the defect's binding energy to the wall within 0.02 of zero. The methods agree on the sign of the barrier of the step through the defect, as the mean of its two directions, less the clean wall's, and span 24% of the largest value. The methods agree on the sign of the highest climb to pass the defect, in the harder direction, less the clean wall's barrier, and span 18% of the largest value.", "as_the_wall_passes": {"states": ["defect deep in A", "wall 8.2 Å below the pair's middle", "top of band 1", "wall 3.2 Å below the pair's middle", "top of band 2", "wall 1.9 Å above the pair's middle", "top of band 3", "wall 6.9 Å above the pair's middle", "defect deep in B"], "energies_eV": {"r²SCAN+rVV10": [0.0, -0.003, 0.783, 0.0, 0.985, 0.079, 0.862, 0.017, 0.0], "r²SCAN": [0.0, -0.004, 0.815, -0.007, 1.017, 0.07, 0.896, 0.017, 0.0], "PBEsol": [0.0, -0.003, 0.764, -0.007, 0.941, 0.07, 0.831, 0.015, 0.0], "LDA": [0.0, -0.002, 0.799, -0.003, 0.966, 0.081, 0.86, 0.015, 0.001], "HSE06": [0.0, -0.004, 0.892, -0.001, 1.091, 0.061, 0.969, 0.018, -0.001]}}, "in_r²SCAN+rVV10": {"clean_wall_energy_mJ_per_m2": -31, "single_domain": {"lattice_Å": {"a": 5.251, "b": 5.039, "c": 5.063}, "change_of_polarisation_as_the_wall_passes_by_Berry_phases_µC_per_cm2": 134.4}, "deep_in_A": {"Sc in place of Hf": {"distances_to_the_nearest_counter_ions_Å": [2.0, 2.03, 2.09, 2.11, 2.22, 2.25, 3.07, 3.42], "Bader_charge": 2.11}, "a vacancy of O": {"distances_of_the_nearest_counter_ions_from_the_empty_site_Å": [2.3, 2.34, 2.35, 3.18]}, "from_the_first_part_to_the_second_Å": [0.76, 1.93, -1.08], "furthest_move_of_a_host_atom": "O, by 0.27 Å"}, "deep_in_B": {"Sc in place of Hf": {"distances_to_the_nearest_counter_ions_Å": [2.0, 2.03, 2.09, 2.11, 2.22, 2.25, 3.07, 3.42], "Bader_charge": 2.11}, "a vacancy of O": {"distances_of_the_nearest_counter_ions_from_the_empty_site_Å": [2.29, 2.34, 2.35, 3.18]}, "from_the_first_part_to_the_second_Å": [-0.76, 1.93, -1.08], "furthest_move_of_a_host_atom": "O, by 0.28 Å"}, "at_the_lowest_of_the_wall's_places": {"Sc in place of Hf": {"distances_to_the_nearest_counter_ions_Å": [2.0, 2.03, 2.09, 2.11, 2.22, 2.25, 3.07, 3.42], "Bader_charge": 2.11}, "a vacancy of O": {"distances_of_the_nearest_counter_ions_from_the_empty_site_Å": [2.29, 2.34, 2.36, 3.2]}, "from_the_first_part_to_the_second_Å": [0.75, 1.93, -1.08], "furthest_move_of_a_host_atom": "O, by 0.28 Å"}}, "from_the_last_filled_level_to_the_first_empty_one_on_the_k-mesh_deep_in_A_deep_in_B_and_at_the_lowest_place_eV": {"about": "The charged sheet bends the bands across this cell, which can narrow these by 1 eV or more, and in a squat cell its images can widen them. So they're neither the crystal's gap nor a lone defect's level.", "r²SCAN+rVV10": [3.63, 3.64, 3.63], "HSE06": [4.71, 4.71, 4.71], "with_the_walls_and_no_defect": {"r²SCAN+rVV10": 4.6, "HSE06": 5.72}}, "structure_in_r²SCAN+rVV10": {"about": "The atoms within 3.9 Å of the first-named part of the defect at the lowest of the wall's places, in Å from it.", "atoms": ["Sc 0.000 0.000 0.000", "O -1.197 -1.270 0.974", "O 0.821 -0.665 -1.733", "O 1.333 1.244 1.017", "O -1.584 0.795 -1.153", "O 1.337 -1.497 0.951", "O -1.204 1.378 1.309", "O -1.701 -1.886 -1.722", "Zr -2.467 -0.167 2.333", "Hf 0.107 -2.492 2.325", "O 0.763 -0.711 3.256", "Zr 2.568 -0.174 2.265", "Zr -2.443 2.439 -0.070", "O 3.317 0.759 -1.075", "Hf 0.057 2.768 2.254", "Zr -2.315 -2.742 0.029", "Hf 0.072 -2.405 -2.761", "O 0.813 -3.416 -1.132", "Zr -2.461 -0.115 -2.750", "Zr 2.748 2.509 0.029", "Zr 2.560 -0.112 -2.742", "Zr 2.620 -2.812 -0.070"]}, "run_times": ["r²SCAN+rVV10 relaxation of the unit cell in our DFT code, with starts or steps proposed by the learned potential PET-MAD, and its Berry phases (12 atoms): 55 s on 8 vCPUs (AMD EPYC).", "r²SCAN+rVV10 relaxations and elastic bands of a clean wall in our DFT code, with starts or steps proposed by the learned potential PET-MAD (84 atoms): 2,424 s on 8 vCPUs (AMD EPYC).", "r²SCAN+rVV10 single points in our DFT code, with a search for lower electronic states (84 atoms): 437 s on 8 vCPUs (AMD EPYC).", "r²SCAN+rVV10 relaxations and elastic bands of the clean wall in the defect's cell, in our DFT code, with starts or steps proposed by the learned potential PET-MAD (168 atoms): 2,375 s on 16 vCPUs (AMD EPYC).", "r²SCAN+rVV10 relaxations of the defect with the wall at one place, in our DFT code, with starts or steps proposed by the learned potential PET-MAD, 6 runs (167 atoms): 215 to 347 s each on 16 vCPUs (AMD EPYC, Intel Xeon).", "r²SCAN+rVV10 relaxations in our DFT code, where the defect's forms at the wall's places differed, from each other's: 11 s on 16 vCPUs (Intel Xeon).", "a search by the learned potential PET-MAD for forms of the defect with one anion moved far, and r²SCAN+rVV10 relaxations in our DFT code of any low ones, 6 runs: 159 to 313 s each on 16 vCPUs (AMD EPYC, Intel Xeon).", "r²SCAN+rVV10 elastic bands of one step of the wall, in our DFT code, with starts or steps proposed by the learned potential PET-MAD, 3 runs (167 atoms): 1,107 to 2,929 s each on 16 vCPUs (Intel Xeon).", "r²SCAN+rVV10 single points in our DFT code, with a search for lower electronic states, 2 runs (167 to 168 atoms): 890 to 1,339 s each on 16 vCPUs (AMD EPYC).", "r²SCAN relaxation of the unit cell in our DFT code, with starts or steps proposed by the learned potential PET-MAD, and its Berry phases (12 atoms): 61 s on 8 vCPUs (AMD EPYC).", "r²SCAN single points in our DFT code, with a search for lower electronic states, 2 runs (167 to 168 atoms): 510 to 1,803 s each on 16 vCPUs (AMD EPYC).", "PBEsol relaxation of the unit cell in our DFT code, with starts or steps proposed by the learned potential PET-MAD, and its Berry phases (12 atoms): 62 s on 8 vCPUs (AMD EPYC).", "PBEsol single points in our DFT code, with a search for lower electronic states, 2 runs (167 to 168 atoms): 117 to 434 s each on 16 vCPUs (AMD EPYC, Intel Xeon).", "LDA relaxation of the unit cell in our DFT code, with starts or steps proposed by the learned potential PET-MAD, and its Berry phases (12 atoms): 55 s on 8 vCPUs (AMD EPYC).", "LDA single points in our DFT code, with a search for lower electronic states, 2 runs (167 to 168 atoms): 130 to 364 s each on 16 vCPUs (AMD EPYC, Intel Xeon).", "HSE06 relaxation of the unit cell in our DFT code, with starts or steps proposed by the learned potential PET-MAD (12 atoms): 60 s on 8 vCPUs (AMD EPYC).", "HSE06 single points in our DFT code, with a search for lower electronic states (168 atoms): 93 s on one H200.", "HSE06 single points in our DFT code, with a search for lower electronic states (167 atoms): 11,889 s on 16 vCPUs (Intel Xeon)."]}